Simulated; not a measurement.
{"formula": "ScVO4", "space_group": "I4_1/a", "property": "shifts of the vibrations at Γ with pressure", "method": {"name": "harmonic modes at Γ, from force constants by perturbation theory in r²SCAN, in cells with 2% less and more volume, with the shape and atoms relaxed", "program": "The DFT code, with our own scripts for the modes and their slopes", "known_error": "In our tests on 14 insulators without moments, half of 62 measured slopes, all under 10 cm⁻¹ per GPa, were met within 0.4, and nine in ten within 1.1."}, "notes": ["A Grüneisen parameter is −d ln ν/d ln V, and a slope is that times the frequency over the bulk modulus, both at zero pressure and 0 K.", "Polar modes are taken at their transverse frequencies.", "In our tests, two codes' Grüneisen parameters differed by up to 0.15 for lines above 170 cm⁻¹, and mostly by up to 0.4 for those from 90 to 150, and none under 90 was compared.", "The remaining notes are on the crystal's structure and ground state.", "In our tests on thirteen oxides of pentavalent V, the gap in r²SCAN was from 13% narrower than the measured one to 30% wider, and more often wider."], "values": {"highest_mode_slope_cm-1_per_GPa": 3.2, "highest_mode_gruneisen_parameter": 0.65, "least_gruneisen_parameter_of_modes_from_50_cm-1": -0.62, "modes": [{"frequency_cm-1": 185, "symmetry": "Bg", "allowed_in": "Raman", "gruneisen_parameter": 0.2, "slope_cm-1_per_GPa": 0.2, "kinetic_energy_and_motion": "V 61%, O 38%; shifts VO₄ groups"}, {"frequency_cm-1": 186, "symmetry": "Au", "allowed_in": "infrared", "gruneisen_parameter": 1.83, "slope_cm-1_per_GPa": 2.0, "kinetic_energy_and_motion": "V 36%, Sc 32%, O 32%"}, {"frequency_cm-1": 191, "symmetry": "Eg", "allowed_in": "Raman", "gruneisen_parameter": 2.4, "slope_cm-1_per_GPa": 2.7, "kinetic_energy_and_motion": "Sc 64%, V 24%"}, {"frequency_cm-1": 195, "symmetry": "Eu", "allowed_in": "infrared", "gruneisen_parameter": -0.62, "slope_cm-1_per_GPa": -0.7, "kinetic_energy_and_motion": "O 88%"}, {"frequency_cm-1": 228, "symmetry": "Bg", "allowed_in": "Raman", "gruneisen_parameter": 4.17, "slope_cm-1_per_GPa": 5.5, "kinetic_energy_and_motion": "Sc 93%; stretches Sc–O"}, {"frequency_cm-1": 240, "symmetry": "Eg", "allowed_in": "Raman", "gruneisen_parameter": 1.81, "slope_cm-1_per_GPa": 2.5, "kinetic_energy_and_motion": "O 49%, Sc 29%, V 22%"}, {"frequency_cm-1": 255, "symmetry": "Ag", "allowed_in": "Raman", "gruneisen_parameter": 1.28, "slope_cm-1_per_GPa": 1.9, "kinetic_energy_and_motion": "O 100%; turns VO₄ groups"}, {"frequency_cm-1": 257, "symmetry": "Eu", "allowed_in": "infrared", "gruneisen_parameter": 2.69, "slope_cm-1_per_GPa": 4.0, "kinetic_energy_and_motion": "Sc 59%, O 24%, V 16%; stretches Sc–O"}, {"frequency_cm-1": 263, "symmetry": "Au", "allowed_in": "infrared", "gruneisen_parameter": 1.7, "slope_cm-1_per_GPa": 2.6, "kinetic_energy_and_motion": "O 61%, Sc 39%; stretches Sc–O"}, {"frequency_cm-1": 328, "symmetry": "Bu", "allowed_in": "neither Raman nor infrared", "gruneisen_parameter": 0.46, "slope_cm-1_per_GPa": 0.9, "kinetic_energy_and_motion": "O 100%; turns VO₄ groups"}, {"frequency_cm-1": 341, "symmetry": "Ag", "allowed_in": "Raman", "gruneisen_parameter": 0.62, "slope_cm-1_per_GPa": 1.2, "kinetic_energy_and_motion": "O 100%; bends VO₄ groups"}, {"frequency_cm-1": 349, "symmetry": "Eu", "allowed_in": "infrared", "gruneisen_parameter": 1.51, "slope_cm-1_per_GPa": 3.1, "kinetic_energy_and_motion": "O 87%; stretches Sc–O"}, {"frequency_cm-1": 358, "symmetry": "Eg", "allowed_in": "Raman", "gruneisen_parameter": 1.6, "slope_cm-1_per_GPa": 3.3, "kinetic_energy_and_motion": "O 77%, V 17%; turns VO₄ groups"}, {"frequency_cm-1": 361, "symmetry": "Bg", "allowed_in": "Raman", "gruneisen_parameter": 1.73, "slope_cm-1_per_GPa": 3.6, "kinetic_energy_and_motion": "O 90%; bends VO₄ groups"}, {"frequency_cm-1": 454, "symmetry": "Eg", "allowed_in": "Raman", "gruneisen_parameter": 1.17, "slope_cm-1_per_GPa": 3.1, "kinetic_energy_and_motion": "O 91%; bends VO₄ groups"}, {"frequency_cm-1": 456, "symmetry": "Bg", "allowed_in": "Raman", "gruneisen_parameter": 0.92, "slope_cm-1_per_GPa": 2.4, "kinetic_energy_and_motion": "O 98%; bends VO₄ groups"}, {"frequency_cm-1": 507, "symmetry": "Au", "allowed_in": "infrared", "gruneisen_parameter": 1.11, "slope_cm-1_per_GPa": 3.3, "kinetic_energy_and_motion": "O 94%; bends VO₄ groups"}, {"frequency_cm-1": 534, "symmetry": "Bu", "allowed_in": "neither Raman nor infrared", "gruneisen_parameter": 1.48, "slope_cm-1_per_GPa": 4.6, "kinetic_energy_and_motion": "O 100%; bends VO₄ groups"}, {"frequency_cm-1": 706, "symmetry": "Au", "allowed_in": "infrared", "gruneisen_parameter": 0.8, "slope_cm-1_per_GPa": 3.3, "kinetic_energy_and_motion": "O 74%, V 26%; stretches V–O antisymmetrically"}, {"frequency_cm-1": 717, "symmetry": "Eu", "allowed_in": "infrared", "gruneisen_parameter": 0.75, "slope_cm-1_per_GPa": 3.1, "kinetic_energy_and_motion": "O 60%, V 38%; stretches V–O antisymmetrically"}, {"frequency_cm-1": 760, "symmetry": "Eg", "allowed_in": "Raman", "gruneisen_parameter": 0.88, "slope_cm-1_per_GPa": 3.9, "kinetic_energy_and_motion": "O 72%, V 27%; stretches V–O antisymmetrically"}, {"frequency_cm-1": 814, "symmetry": "Bg", "allowed_in": "Raman", "gruneisen_parameter": 0.65, "slope_cm-1_per_GPa": 3.1, "kinetic_energy_and_motion": "O 68%, V 30%; stretches V–O antisymmetrically"}, {"frequency_cm-1": 817, "symmetry": "Bu", "allowed_in": "neither Raman nor infrared", "gruneisen_parameter": 0.67, "slope_cm-1_per_GPa": 3.2, "kinetic_energy_and_motion": "O 100%; stretches V–O symmetrically"}, {"frequency_cm-1": 839, "symmetry": "Ag", "allowed_in": "Raman", "gruneisen_parameter": 0.65, "slope_cm-1_per_GPa": 3.2, "kinetic_energy_and_motion": "O 100%; stretches V–O symmetrically"}], "bulk_modulus_GPa": 172, "percent_change_of_axes_for_1_percent_of_volume": {"a": 0.25, "c": 0.49}}, "measured": ["Measured on ScVO4 (zircon, I41/amd): bulk modulus 178 GPa (300 K, high-pressure powder XRD)."], "structure": {"origin_choice": 2, "cell": {"a": 4.851, "c": 10.621}, "sites": [["Sc", "4a", 0, 0.25, 0.125], ["V", "4b", 0, 0.25, 0.625], ["O", "16f", 0.1617, 0.0111, 0.2928]], "relaxed_in": "r²SCAN", "starting_structure": "a calculated one from the Open Quantum Materials Database"}, "ground_state": {"method": "r²SCAN", "program": "dft", "energy_above_hull_meV_per_atom": 24, "magnetic_order": "none"}, "notes_on_the_results": {"notes": ["A separate calculation of its harmonic spectrum, by frozen waves, found no imaginary mode at its own wavevectors.", "The remaining notes are on the crystal's structure and ground state.", "The crystal lies 24 meV per atom above another structure of this formula, a measured one (COD 4501809) in space group I4_1/amd."]}, "run_times": {"this_property": ["r²SCAN relaxation in a fixed cell, 5 runs (12 atoms, 288 k-points): from 7 s (1 step) to 11 s (4 steps) on 16 vCPUs (AMD EPYC), summing to 48 s.", "r²SCAN DFPT Γ-point phonons with their ground state, 3 runs (12 atoms, 128 k-points): 16 to 19 s each on 16 vCPUs (AMD EPYC), summing to 52 s.", "Together these used 27 vCPU-minutes."]}}